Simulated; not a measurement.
{"formula": "MnRuIr3", "space_group": "C2/m", "property": "plasma frequency and Fermi velocity", "method": {"name": "r²SCAN", "program": "The DFT code and BoltzTraP2 26.3.1", "known_error": "In our tests on 28 metals, its plasma frequencies missed the measured ones by 13% in the median and were mostly too high, most of all in the magnets Fe and FeSn, at 1.7 and 2.6 times the measured."}, "notes": ["BoltzTraP2 interpolated the bands from 11954 irreducible k-points. The sums over the Fermi surface are at 300 K, without spin–orbit coupling. The plasma frequency is Drude's, unscreened. All electrons are taken to have one mean free path λ, which isn't calculated. Correlations that make electrons heavier are left out.", "These are the figures of the magnetic order that is given, and can change much with that order.", "The remaining notes are on the crystal's structure and ground state.", "r²SCAN can give a metal moments that are too large, or that the real one lacks, and can choose the wrong order."], "values": {"plasma_frequency_eV": 3.7, "rms_fermi_velocity_1e5_m_per_s": 2.9, "resistivity_times_mean_free_path_1e-16_ohm_m2": 11.5, "lowest_plasma_frequency_eV": 2.41, "highest_plasma_frequency_eV": 4.69, "resistivity_times_mean_free_path_along_best_axis_1e-16_ohm_m2": 7.95, "resistivity_times_mean_free_path_along_worst_axis_1e-16_ohm_m2": 24.7}, "structure": {"cell": {"a": 13.689, "b": 3.837, "c": 5.385, "beta": 100.59}, "sites": [["Mn", "4i", 0.1999, 0, 0.3493], ["Ru", "4i", 0.401, 0, 0.958], ["Ir", "4i", -0.0003, 0, 0.2454], ["Ir", "4i", 0.2, 0, 0.8501], ["Ir", "4i", 0.3983, 0, 0.4529]], "relaxed_in": "r²SCAN", "starting_structure": "a calculated one from the Alexandria database"}, "ground_state": {"method": "r²SCAN", "program": "dft", "energy_above_hull_meV_per_atom": 52, "magnetic_order": "antiferromagnetic"}, "notes_on_the_results": {"notes": ["The plasma frequency is 4.69 eV at 2° from c, 3.64 along b and 2.41 at 2° from the normal to the bc plane, with a root mean square of 3.70. On their own k-mesh, these sums have 0.87 states per eV and atom at the Fermi level.", "The resistivity times λ is 7.95 × 10⁻¹⁶ Ω m² at 3° from c, 10.7 along b and 24.7 at 3° from the normal to the bc plane, with a harmonic mean of 11.5."]}, "run_times": {"this_property": ["r²SCAN single point with band energies, 79 runs (20 atoms, 378 k-points, spin-polarised): from 90 s (bands at 278 k-points) to 5.2 min (bands at 160 k-points) on 16 vCPUs (Intel Xeon), summing to 3.7 h.", "BoltzTraP2, band interpolation and Boltzmann transport, 4 runs (20 atoms): from 5 s (36 bands, 88 irreducible k-points) to 15 s (38 bands, 1,586 irreducible k-points) on 4 vCPUs (AMD EPYC), summing to 35 s.", "BoltzTraP2, band interpolation and Boltzmann transport, 2 runs (20 atoms, 38 bands): 63 s (4,276 irreducible k-points) and 7.2 min (11,954 irreducible k-points) on 32 vCPUs.", "Together these used 63 vCPU-hours."]}}